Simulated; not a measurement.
{"formula": "Au5Sb3", "space_group": "P4/mmm", "property": "relaxed structure and formation energy", "method": {"name": "r²SCAN", "program": "dft", "known_error": "On compounds other than oxides and halides in our tests, it missed measured formation enthalpies by 0.06 eV per atom and volumes by 1.6% on average. Its competing phases and elements may have used any of our builds. Put on one zero, their energies agreed within 0.13 meV per atom in nine of ten, but about one magnetic run in fifty ended in another state."}, "notes": ["The values with spin–orbit coupling rest on a further run, with no atom moved. All the others leave it out.", "The hull is built from a list of measured and predicted phases of these elements, in the same method. Most of those were relaxed by a learned potential and then loosely by DFT, which in a few left the potential's cell as it was.", "In our tests the cohesive energies of 22 transition metals missed by 0.4 eV per atom on average, and a compound carries its elements' errors in proportion.", "The states at the Fermi level are averaged over about 0.1 eV.", "A label such as Au1 counts that element's sites, in the structure's order.", "The formation energy is relative to fcc Au and rhombohedral Sb.", "Our list of phases has no other structure of this formula, so none was compared."], "values": {"formation_energy_eV_per_atom": 0.054, "energy_above_hull_meV_per_atom": 87, "cohesive_energy_eV_per_atom": 3.04, "band_gap_eV": 0.0, "states_at_fermi_level_per_eV_per_atom": 0.35, "unenhanced_sommerfeld_coefficient_mJ_per_K2_per_mol_of_atoms": 0.83, "density_g_per_cm3": 12.67, "volume_Å3_per_atom": 22.13, "magnetic_order": "none", "formation_energy_with_spin_orbit_eV_per_atom": 0.062, "band_gap_with_spin_orbit_eV": 0.0, "states_at_fermi_level_with_spin_orbit_per_eV_per_atom": 0.36, "dimensions_of_bonding": 3, "is_polar": false, "nearest_neighbours_Å": {"Au–Sb": 2.74, "Au–Au": 2.96}, "neighbours": {"Au1": "10 Au at 2.96 Å", "Au2": "3 Sb (2 at 2.74 and 1 at 2.90 Å) and 4 Au at 2.96 Å", "Sb1": "4 Au at 2.90 Å and 2 Sb at 2.96 Å", "Sb2": "4 Au at 2.74 Å and 2 Sb at 2.96 Å"}, "lowest_mixture_of_other_formulas": [{"formula": "AuSb2", "space_group": "Pa-3", "share_of_atoms": 0.562, "formation_energy_eV_per_atom": -0.059, "structure_is_from": "the Materials Project"}, {"formula": "Au", "share_of_atoms": 0.438}], "energy_above_that_mixture_meV_per_atom": 87}, "structure": {"cell": {"a": 7.731, "c": 2.961}, "sites": [["Au", "1a", 0, 0, 0], ["Au", "4k", 0.2347, 0.2347, 0.5], ["Sb", "1d", 0.5, 0.5, 0.5], ["Sb", "2e", 0, 0.5, 0.5]], "relaxed_in": "r²SCAN", "before_relaxation": {"source": "a calculated one from the Alexandria database", "space_group": "Pmm2", "cell": {"a": 7.269, "b": 8.169, "c": 3.036}, "sites": [["Au", "1a", 0, 0, 0], ["Au", "4i", 0.2317, 0.235, 0.4995], ["Sb", "1b", 0, 0.5, 0.6531], ["Sb", "1c", 0.5, 0, 0.3242], ["Sb", "1d", 0.5, 0.5, 0.4991]]}}, "notes_on_the_results": {"notes": ["DFT reaches this structure both by itself and after a learned potential has taken the relaxation's first steps. No distortion of lower symmetry was looked for, except any that an order of spins or orbitals brings, so the crystal may be unstable against one.", "The crystal's relaxation began in space group Pmm2 with 8 atoms in the primitive cell, and ended within 0.03 Å of the higher symmetry of space group P4/mmm.", "No lower state came from starting with parallel spins."]}, "run_times": {"relaxation_and_ground_state": ["The learned potential PET-MAD, first guess at the structure, which DFT may not use (8 atoms): 12 s on 4 vCPUs (AMD EPYC).", "r²SCAN single point, 5 runs (8 atoms): from 13 s (192 k-points, light settings) to 27 s (192 k-points, spin-polarised, light settings) on 4 vCPUs (AMD EPYC), summing to 91 s.", "r²SCAN relaxation, 3 runs (8 atoms): from 13 s (224 k-points, 5 steps) to 29 s (500 k-points, 8 steps) on 16 vCPUs (AMD EPYC), summing to 64 s.", "r²SCAN relaxation (8 atoms, 84 k-points, 7 steps): 27 s on 4 vCPUs (AMD EPYC).", "r²SCAN single point with band energies (8 atoms, 252 k-points, bands at 141 k-points): 10 s on 16 vCPUs (AMD EPYC).", "r²SCAN single point with density of states (8 atoms, 108 k-points, 864-point k-mesh for the density of states): 23 s on 4 vCPUs (AMD EPYC).", "r²SCAN+SOC single point with density of states (8 atoms, 108 k-points, 864-point k-mesh for the density of states): 28 s on 16 vCPUs (AMD EPYC).", "Together these used 37 vCPU-minutes."]}}